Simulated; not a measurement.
{"formula": "MgCu2", "space_group": "Fd-3m", "property": "relaxed structure and ground state", "method": {"name": "r²SCAN-L", "program": "VASP 6.6.1", "in_general": "The crystal is relaxed with density functional theory in VASP, a plane-wave PAW code, using r²SCAN-L, a meta-GGA functional that takes the density's Laplacian in place of the orbitals' kinetic energy, with spin. DFT starts from a learned potential's guess (PET-MAD or PET-OMat) where that lies near the starting structure, and from the starting structure too where the guess goes far. A few collinear magnetic orders are tried wherever a moment survives, and the relaxation keeps the starting symmetry unless such an order lowers it. All this is at 0 K, for perfectly ordered crystals, without zero-point energy, spin–orbit coupling, a Hubbard U or long-range dispersion forces. VASP gives the energies, forces and stresses, and our own optimiser moves the atoms and the cell, with the stress corrected for the finite cutoff. With moments it converges badly in VASP at these settings. In our tests on 16 small magnets a tenth of its runs failed, and only four crystals had a result after four or more hours on 16 CPUs. Four elements that it doesn't take here converged in it to energies that seem too low by over 0.1 eV per atom, and a compound could do the same.", "caveats": ["In our tests this functional took one or more elements, which it isn't run on, to energies that seem too low by over 0.1 eV per atom. A compound could do the same."]}, "structure": {"origin_choice": 2, "cell": {"a": 6.99}, "sites": [["Mg", "8a", 0.125, 0.125, 0.125], ["Cu", "16d", 0.5, 0.5, 0.5]], "relaxed_in": "r²SCAN-L", "starting_structure": "a measured one from the Crystallography Open Database", "before_relaxation": {"space_group": "Fd-3m", "origin_choice": 2, "cell": {"a": 7.021}, "sites": [["Mg", "8a", 0.125, 0.125, 0.125], ["Cu", "16d", 0.5, 0.5, 0.5]]}}, "values": {"volume_Å3_per_atom": 14.23, "density_g_per_cm3": 5.89, "formation_energy_eV_per_atom": -0.127, "band_gap_eV": 0.0, "magnetic_order": "none"}, "measured": ["Measured at an unlisted temperature: a = 7.021 Å (Zeitschrift für Metallkunde 43, 396, 1952; COD 1524810). The relaxed volume is 1.3% smaller."], "notes_on_the_results": {"notes": ["Relaxed MgCu₂: space group Fd-3m, 6 atoms in the primitive cell, 14.23 Å³ per atom, 5.89 g/cm³", "Neighbours: Mg has 12 Cu at 2.90 Å and 4 Mg at 3.03 Å. Cu has 6 Cu at 2.47 Å and 6 Mg at 2.90 Å [icosahedron].", "Formation energy: −0.127 eV per atom, from hcp Mg (space group P6_3/mmc) and fcc Cu (space group Fm-3m).", "Magnetism: no moments. No lower state came from starting with parallel spins.", "Band gap (r²SCAN-L): none, so it is a metal. The density of states at the Fermi level, averaged over about 0.1 eV, is 0.40 per eV per atom."]}, "run_times": {"this_calculation": ["VASP, r²SCAN-L single point, 4 runs (6 atoms): from 99 s (7×7×7 k-mesh, light settings) to 4.7 min (4×4×4 k-mesh, spin-polarised, light settings) on 4 vCPUs (AMD EPYC), summing to 12 min.", "The learned potential PET-OMat, finite-difference Hessian to precondition DFT's relaxation (6 atoms): 8 s on 4 vCPUs (Intel Xeon).", "VASP, r²SCAN-L relaxation (6 atoms, 6×6×6 k-mesh, 3 steps): 4.7 min on 4 vCPUs (AMD EPYC).", "VASP, r²SCAN-L single point with band energies (6 atoms, 8×8×8 k-mesh, bands at 68 k-points): 3.4 min on 4 vCPUs (AMD EPYC).", "Together these used 81 vCPU-minutes."]}}